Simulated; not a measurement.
{"formula": "In(OH)3", "space_group": "R-3", "property": "relaxed structure and ground state", "method": {"name": "r²SCAN0", "program": "dft", "in_general": "The crystal is relaxed with density functional theory in a plane-wave PAW code, using r²SCAN0, a hybrid of r²SCAN with a quarter of exact exchange, with spin. DFT starts from a learned potential's guess (PET-MAD or PET-OMat) where that lies near the starting structure, and from the starting structure too where the guess goes far. A few collinear magnetic orders are tried wherever a moment survives, and the relaxation keeps the starting symmetry unless such an order lowers it. All this is at 0 K, for perfectly ordered crystals, without zero-point energy, spin–orbit coupling, a Hubbard U or long-range dispersion forces. Here r²SCAN relaxes each crystal first and searches its magnetic orders. r²SCAN0 then relaxes it again on a coarser k-mesh, and its energy is corrected to the usual mesh by the change that r²SCAN shows between the two. In HSE06, where we tested it, that leaves an error of about 2 meV per atom in an insulator, and up to 20 in a metal. Where both functionals give a crystal no moments and a gap of over 0.15 eV, and r²SCAN shows that the coarser mesh displaces its structure, that is corrected in the same way.", "caveats": ["The real crystal is cubic, with each H in one of two places at random. This is an ordered model of it."]}, "structure": {"cell": {"a": 11.269, "c": 6.829}, "sites": [["In", "3a", 0, 0, 0], ["In", "9e", 0.5, 0, 0], ["O", "18f", 0.0085, 0.1621, 0.1776], ["O", "18f", 0.052, 0.2737, 0.6016], ["H", "18f", 0.0227, 0.5991, 0.6517], ["H", "18f", 0.0718, 0.8813, 0.7373]], "relaxed_in": "r²SCAN0", "starting_structure": "a calculated one from the Materials Project", "before_relaxation": {"space_group": "R-3", "cell": {"a": 11.299, "c": 6.842}, "sites": [["In", "3a", 0, 0, 0], ["In", "9e", 0.5, 0, 0], ["O", "18f", 0.0059, 0.1628, 0.1761], ["O", "18f", 0.0541, 0.2744, 0.6059], ["H", "18f", 0.0256, 0.6002, 0.6485], ["H", "18f", 0.0758, 0.8808, 0.7379]]}}, "values": {"volume_Å3_per_atom": 8.94, "density_g_per_cm3": 4.4, "formation_energy_eV_per_atom": -1.398, "band_gap_eV": 5.9, "least_direct_gap_eV": 6.02, "magnetic_order": "none"}, "notes_on_the_results": {"notes": ["Relaxed In(OH)₃: space group R-3, 28 atoms in the primitive cell, 8.94 Å³ per atom, 4.40 g/cm³", "Neighbours: In1 has 6 O at 2.15 Å [InO₆ octahedron]. In2 has 6 O (2 at 2.14, 2 at 2.15 and 2 at 2.18 Å) [InO₆ octahedron, angles 86 to 94°]. O1 has 1 H at 0.98 Å and 2 In at 2.14 and 2.15 Å (In–O–In 135°). O2 has 1 H at 0.97 Å and 2 In at 2.15 and 2.18 Å (In–O–In 133°). H1 has 1 O at 0.97 Å, and faces 1 O at 1.89 Å (O–H···O 177°). H2 has 1 O at 0.98 Å, and faces 1 O at 1.73 Å (O–H···O 173°). The shortest In–In distance is 3.97 Å.", "Formation energy: −1.398 eV per atom, from tetragonal In (space group I4/mmm), O₂ molecules and H₂ molecules.", "Magnetism: no moments.", "r²SCAN had relaxed the crystal to 9.07 Å³ per atom.", "Band gap (r²SCAN0): 5.90 eV, indirect, from the zone-boundary point k = (0, 1, 0.5) to Γ. The least direct gap is 6.02 eV, at Γ. On this structure r²SCAN's gap is 3.70 eV, and its least direct gap is 3.81 eV. Here k is in the reciprocal axes of the conventional cell."]}, "run_times": {"this_calculation": ["The learned potential PET-MAD, first guess at the structure, which DFT may not use (28 atoms): 15 s on 4 vCPUs (AMD EPYC).", "r²SCAN single point, 3 runs (28 atoms): from 5 s (3×3×3 k-mesh) to 10 s (175 k-points) on 4 vCPUs, summing to 24 s.", "r²SCAN single point (28 atoms, 175 k-points): 6 s on 16 vCPUs (AMD EPYC).", "r²SCAN relaxation (28 atoms, 32 k-points, 4 steps): 7 s on 4 vCPUs (AMD EPYC 9R45).", "r²SCAN0 relaxation (28 atoms, 3×3×3 k-mesh, 7 steps): 39 s on 16 vCPUs (AMD EPYC).", "r²SCAN single point with band energies (28 atoms, 32 k-points, bands at 41 k-points): 8 s on 16 vCPUs (Intel Xeon).", "r²SCAN single point with band energies (28 atoms, 32 k-points, bands at 6 k-points): 6 s on 4 vCPUs (AMD EPYC).", "r²SCAN0 single point with band energies (28 atoms, 3×3×3 k-mesh, bands at 1 k-point): 22 s on 16 vCPUs (AMD EPYC).", "Together these used 23 vCPU-minutes."]}}